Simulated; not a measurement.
{"formula": "C26H34N2O4S4", "space_group": "P-1", "property": "effective masses", "method": {"name": "r²SCAN+rVV10 without spin–orbit coupling or phonons, as the bare bands' conductivity masses, averaged over each edge's carriers at 300 K", "program": "The DFT code and BoltzTraP2 26.3.1", "known_error": "We have no test on crystals of molecules, whose masses depend strongly on the functional, and whose real carriers often hop as small polarons."}, "notes": ["A carrier's mass is the harmonic mean over directions.", "The distance to the next band is the least at one k-point, among the states within 0.1 eV of the edge.", "Values are capped at 50 mₑ. A heavier mass is only rough, and the interpolation's noise can make it far too light.", "Coordinates of k are in the reciprocal axes of the conventional cell."], "caution": "The crystal's structure or ground state is in some doubt; see the notes after the results.", "structure": {"cell": {"a": 7.046, "b": 8.003, "c": 12.425, "alpha": 87.63, "beta": 83.18, "gamma": 65.81}, "sites": [["C", "2i", 0.032, 0.2897, 0.153], ["C", "2i", 0.0744, 0.7709, 0.3707], ["C", "2i", 0.0922, 0.1694, 0.5321], ["C", "2i", 0.1641, 0.3974, 0.1199], ["C", "2i", 0.2852, 0.8585, 0.7635], ["C", "2i", 0.2936, 0.7204, 0.6969], ["C", "2i", 0.3201, 0.7731, 0.0564], ["C", "2i", 0.404, 0.0922, 0.8118], ["C", "2i", 0.4167, 0.2473, 0.4221], ["C", "2i", 0.4239, 0.9424, 0.7387], ["C", "2i", 0.4288, 0.1102, 0.3519], ["C", "2i", 0.4428, 0.6645, 0.6024], ["C", "2i", 0.4532, 0.6983, 0.1484], ["H", "2i", 0.0044, 0.7962, 0.2945], ["H", "2i", 0.0207, 0.1946, 0.4563], ["H", "2i", 0.0684, 0.701, 0.9096], ["H", "2i", 0.0645, 0.5414, 0.1072], ["H", "2i", 0.1299, 0.1454, 0.1658], ["H", "2i", 0.174, 0.8456, 0.369], ["H", "2i", 0.1738, 0.6249, 0.375], ["H", "2i", 0.1539, 0.8405, 0.0859], ["H", "2i", 0.1971, 0.0246, 0.5369], ["H", "2i", 0.1723, 0.9051, 0.8344], ["H", "2i", 0.2653, 0.3892, 0.1819], ["H", "2i", 0.2619, 0.3395, 0.0445], ["H", "2i", 0.3412, 0.6599, 0.0033], ["H", "2i", 0.3259, 0.0409, 0.3686], ["H", "2i", 0.366, 0.8704, 0.0082], ["H", "2i", 0.3947, 0.6174, 0.2043], ["H", "2i", 0.3838, 0.3844, 0.8807], ["O", "2i", 0.2672, 0.1515, 0.8873], ["O", "2i", 0.4465, 0.8459, 0.2144], ["N", "2i", 0.4355, 0.5262, 0.5431], ["S", "2i", 0.1263, 0.6079, 0.7218], ["S", "2i", 0.2368, 0.3111, 0.5371]], "relaxed_in": "r²SCAN+rVV10", "starting_structure": "a measured one from the Crystallography Open Database"}, "values": {"electron_mass_mₑ": 2.1, "electron_masses_by_direction_mₑ": {"at 16° from b": 0.93, "at 17° from the normal to the bc plane": 2.8, "normal to the ab plane": "over 50"}, "electron_density_of_states_mass_mₑ": 2.8, "effective_density_of_conduction_states_at_300_K_per_cm3": 1.2e+20, "conduction_bottom_at": "Γ", "distance_to_the_next_conduction_band_eV": 1.52, "hole_mass_mₑ": 1.7, "hole_masses_by_direction_mₑ": {"at 2° from a": 0.94, "at 2° from the normal to the ac plane": 1.5, "normal to the ab plane": "over 50"}, "hole_density_of_states_mass_mₑ": 2.5, "effective_density_of_valence_states_at_300_K_per_cm3": 9.9e+19, "valence_top_at": "zone-boundary point k = (0, 0.5, 0)", "distance_to_the_next_valence_band_eV": 0.4}, "ground_state": {"method": "r²SCAN+rVV10", "program": "dft", "energy_above_hull_meV_per_atom": 168, "magnetic_order": "none"}, "notes_on_the_results": {"notes": ["Electrons, whose edge lies at Γ: 0.93 mₑ at 16° from b, 2.78 at 17° from the normal to the bc plane and 250 normal to the ab plane, with a harmonic mean of 2.08. Their density-of-states mass, with all bands and valleys, is 2.83 mₑ. At the edge's own wavevector, the next band lies 1.65 eV higher. Among the states within 0.1 eV of the edge, that vertical distance falls to about 1.52 eV.", "Holes, whose edge lies at the zone-boundary point k = (0, 0.5, 0): 0.94 mₑ at 2° from a, 1.52 at 2° from the normal to the ac plane and 2400 normal to the ab plane, with a harmonic mean of 1.75. Their density-of-states mass, with all bands and valleys, is 2.50 mₑ. At the edge's own wavevector, the next band lies 0.52 eV lower. Among the states within 0.1 eV of the edge, that vertical distance falls to about 0.40 eV.", "The remaining notes are on the crystal's structure and ground state.", "Its volume ends 5% smaller than in the measured structure from which it began. The calculation leaves out thermal and zero-point expansion.", "In our tests on crystals of molecules, so narrow a gap in r²SCAN+rVV10 was typically 25 to 40% narrower than HSE06's, which may itself be too narrow."]}, "run_times": {"this_property": ["r²SCAN+rVV10 single point with band energies, 6 runs (70 atoms, 18 k-points): from 9 s (bands at 1 k-point) to 2.2 min (bands at 320 k-points) on 16 vCPUs, summing to 6.7 min.", "BoltzTraP2, band interpolation and Boltzmann transport (70 atoms, 4 bands, 566 irreducible k-points): 4 s on 4 vCPUs (AMD EPYC).", "Together these used 1.8 vCPU-hours."]}}